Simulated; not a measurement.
{"formula": "NaInSe2", "space_group": "R-3m", "property": "orbital make-up of the electronic states", "method": {"name": "r²SCAN, with Löwdin's projections of the states", "program": "our DFT code", "known_error": "In our tests on 61 crystals, our DFT code and VASP agreed within 0.05 eV on a centre and 1 point on a share nine times in ten, but another choice of orbitals often changes a share by 10 to 60% of itself, and typically moves a centre by 0.1 eV, or by 0.3 for an early metal's d and 0.7 for a metal's p."}, "notes": ["Our DFT code projects the states on free atoms' orbitals, made orthogonal by Löwdin's method, and our own script averages over energy, so counts and shares are approximate.", "A shell's centre is the mean energy of the middle 80% of its filled states, over all its element's atoms, and its marks are the means around their 10% and 90% points. Its count includes its share of the bonds, so a formally empty shell has one too.", "Energies are from the valence-band top, and states are counted down to −17 eV. A shell may have gaps between its marks, so its centre is a mean and needn't be a level. Weight in a distant band can pull a mark far out, and the centre too.", "The shares of the highest filled and the lowest empty state are means over any states that are degenerate with them. Those within 0.3 eV can differ, since a flatter band nearby can outweigh that state.", "The rest of the states lies in shells that aren't named, such as most elements' outer s, or in no orbital, as between the atoms. Most metals' empty p shells aren't projected on, so their neighbours' counts and shares take in part of that weight.", "These states are calculated without spin–orbit coupling, which would split In 5p and Se 4p.", "The remaining notes are on the crystal's structure and ground state.", "The gap in r²SCAN is typically 20 to 30% too narrow, by our tests."], "values": {"filled_shells": {"In 5s": {"electrons_per_atom": 1.0, "centre_eV": -5.32, "lower_mark_eV": -10.8, "upper_mark_eV": -4.0}, "In 5p": {"electrons_per_atom": 1.6, "centre_eV": null, "lower_mark_eV": null, "upper_mark_eV": -1.4}, "Se 4p": {"electrons_per_atom": 4.8, "centre_eV": -1.69, "lower_mark_eV": -4.3, "upper_mark_eV": -0.3}}, "shares_within_0.3_eV_of_the_valence_band_top_percent": {"Se 4p": 97, "In 5p": 1, "the rest": 2}, "shares_within_0.3_eV_of_the_conduction_band_bottom_percent": {"In 5s": 46, "Se 4p": 30, "In 5p": 1, "the rest": 23}, "shares_of_the_highest_filled_state_percent": {"Se 4p": 98, "the rest": 1}, "shares_of_the_lowest_empty_state_percent": {"In 5s": 47, "Se 4p": 27, "the rest": 26}}, "structure": {"cell": {"a": 3.997, "c": 20.886}, "sites": [["Na", "3a", 0, 0, 0], ["In", "3b", 0, 0, 0.5], ["Se", "6c", 0, 0, 0.2405]], "relaxed_in": "r²SCAN", "starting_structure": "a measured one from the Crystallography Open Database"}, "ground_state": {"method": "r²SCAN", "program": "our DFT code", "energy_above_hull_meV_per_atom": 0, "magnetic_order": "none"}, "notes_on_the_results": {"notes": ["Part of In 5p lies far down, among the s bands, which pull its lower mark down to −12.3 eV, and can pull its centre too, which comes out at −5.18 eV, so neither is given as a value."]}, "run_times": {"this_property": ["Our DFT code, r²SCAN single point with density of states (4 atoms, 8×8×8 k-mesh, 16×16×16 k-mesh for the density of states): 23 s on 4 vCPUs (AMD EPYC)."]}}